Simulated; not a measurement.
{"series": "On the (111) face of a fluorite difluoride, a metal atom takes 1 CH₃ in exchange for the surface's halide", "what_changes": "the compound", "about": "These values are gathered from the members' own records, and the series may have further members that aren't given here. A pair of members is compared in the methods that have both. The methods disagree on it if two put it in opposite orders, each by more than any stated margin, and it's otherwise too close to tell if one is within that margin. Signs are counted likewise. A percentage is null where the mean size is within the margin. Agreement between methods doesn't show that they're right.", "quantities": [{"quantity": "the energy to take up the last ligand from its acid, in eV", "methods_and_checks": ["A model of a step in thermal atomic layer etching. Materials and reagents are varied systematically, so this pair needn't be a known or workable etch. Each value is the energy of its equation's right side less the left, so a large positive one is a very unfavourable step. What isn't in square brackets is a gas. Each gas is the one written molecule, though some would condense or form dimers, as those of Al and Ga do strongly. Plane-wave PAW DFT, with no zero-point terms. Learned potentials proposed the structures, r²SCAN+rVV10 converged them, and any other method is a single point on those. RPBE has no dispersion term, so can put a state that dispersion binds, as it does a large adsorbed molecule, far too high. This sort missed our check against the temperatures at which chlorosilanes and TiCl₄ begin to etch fluoride powders, which tests only an order. Over 17 cases, the energy of an atom's whole removal from one flat face in r²SCAN+rVV10 put 28 of 38 like pairs (74%) in the measured order, where the mark was 75% and chance gives 50%. Those cases rest on seven slabs, and no other ligand or sort of surface was tested. With two or more ligands on the atom, one search alone can miss a far lower form. "], "members": [{"member": "BaF₂", "note": "[surface] + CH₄ → [Ba with 1 CH₃] + HF.", "r²SCAN+rVV10": 3.18, "HSE06-D3(BJ)": 3.03, "rev-vdW-DF2": 3.13, "RPBE": 3.21, "ωB97M-V": 3.1}, {"member": "CaF₂", "note": "[surface] + CH₄ → [Ca with 1 CH₃] + HF.", "r²SCAN+rVV10": 3.21, "HSE06-D3(BJ)": 3.06, "rev-vdW-DF2": 3.15, "RPBE": 3.21, "ωB97M-V": 3.14}, {"member": "CdF₂", "note": "[surface] + CH₄ → [Cd with 1 CH₃] + HF. By a learned potential, the surface with 1 CH₃ on its Cd atom and 1 F fewer is metastable by about 1.4 eV.", "r²SCAN+rVV10": 2.14, "HSE06-D3(BJ)": 1.91, "rev-vdW-DF2": 1.9, "RPBE": 2.04, "ωB97M-V": 2.13}, {"member": "PbF₂", "note": "[surface] + CH₄ → [Pb with 1 CH₃] + HF. With 1 CH₃, 4 of the surface's own F have gone to new sites, and that state's energy includes this, on which the methods can differ much. With a first anionic ligand this site rebuilds locally, which in three cases gained only 0.1 to 0.2 eV in r²SCAN+rVV10. The other methods probably differ mostly over that, and not over the exchange. The vacancy rebuilds likewise. The whole face can rebuild to a lower form. Its own record lists a doubt.", "r²SCAN+rVV10": 2.3, "HSE06-D3(BJ)": 2.62, "rev-vdW-DF2": 3.08, "RPBE": 4.05, "ωB97M-V": 2.29}, {"member": "SrF₂", "note": "[surface] + CH₄ → [Sr with 1 CH₃] + HF.", "r²SCAN+rVV10": 3.21, "HSE06-D3(BJ)": 3.06, "rev-vdW-DF2": 3.15, "RPBE": 3.22, "ωB97M-V": 3.13}], "agreement": {"margin": 0.03, "all methods but RPBE": {"on_each_member's_sign": {"agree": 5, "disagree": 0}, "on_each_pair's_order": {"agree": 7, "disagree": 0, "too_close_to_tell": 3}}, "all methods": {"on_each_member's_sign": {"agree": 5, "disagree": 0}, "on_each_pair's_order": {"agree": 4, "disagree": 3, "too_close_to_tell": 3}}, "HSE06-D3(BJ) against r²SCAN+rVV10": {"on_each_member's_sign": {"agree": 5, "disagree": 0}, "on_each_pair's_order": {"agree": 7, "disagree": 0, "too_close_to_tell": 3}, "mean_difference": -0.072, "mean_absolute_difference_as_percent_of_the_mean_size": 7.1, "mean_absolute_difference_in_changes_between_members_as_percent_of_their_mean_size": 36.1}, "rev-vdW-DF2 against r²SCAN+rVV10": {"on_each_member's_sign": {"agree": 5, "disagree": 0}, "on_each_pair's_order": {"agree": 7, "disagree": 0, "too_close_to_tell": 3}, "mean_difference": 0.074, "mean_absolute_difference_as_percent_of_the_mean_size": 8.5, "mean_absolute_difference_in_changes_between_members_as_percent_of_their_mean_size": 67.2}, "ωB97M-V against r²SCAN+rVV10": {"on_each_member's_sign": {"agree": 5, "disagree": 0}, "on_each_pair's_order": {"agree": 7, "disagree": 0, "too_close_to_tell": 3}, "mean_difference": -0.05, "mean_absolute_difference_as_percent_of_the_mean_size": 1.8, "mean_absolute_difference_in_changes_between_members_as_percent_of_their_mean_size": 6.9}, "RPBE against r²SCAN+rVV10": {"on_each_member's_sign": {"agree": 5, "disagree": 0}, "on_each_pair's_order": {"agree": 4, "disagree": 3, "too_close_to_tell": 3}, "mean_difference": 0.338, "mean_absolute_difference_as_percent_of_the_mean_size": 13.5, "mean_absolute_difference_in_changes_between_members_as_percent_of_their_mean_size": 122.3}}}, {"quantity": "the energy for the atom to leave with its ligands, in eV", "methods_and_checks": ["A model of a step in thermal atomic layer etching. Materials and reagents are varied systematically, so this pair needn't be a known or workable etch. Each value is the energy of its equation's right side less the left, so a large positive one is a very unfavourable step. What isn't in square brackets is a gas. Each gas is the one written molecule, though some would condense or form dimers, as those of Al and Ga do strongly. Plane-wave PAW DFT, with no zero-point terms. Learned potentials proposed the structures, r²SCAN+rVV10 converged them, and any other method is a single point on those. RPBE has no dispersion term, so can put a state that dispersion binds, as it does a large adsorbed molecule, far too high. This sort missed our check against the temperatures at which chlorosilanes and TiCl₄ begin to etch fluoride powders, which tests only an order. Over 17 cases, the energy of an atom's whole removal from one flat face in r²SCAN+rVV10 put 28 of 38 like pairs (74%) in the measured order, where the mark was 75% and chance gives 50%. Those cases rest on seven slabs, and no other ligand or sort of surface was tested. With two or more ligands on the atom, one search alone can miss a far lower form. "], "members": [{"member": "BaF₂", "note": "[Ba with 1 CH₃] → [vacancy] + BaF(CH₃).", "r²SCAN+rVV10": 5.72, "HSE06-D3(BJ)": 5.63, "rev-vdW-DF2": 5.21, "RPBE": 3.88, "ωB97M-V": 5.96}, {"member": "CaF₂", "note": "[Ca with 1 CH₃] → [vacancy] + CaF(CH₃).", "r²SCAN+rVV10": 6.12, "HSE06-D3(BJ)": 6.04, "rev-vdW-DF2": 5.47, "RPBE": 4.18, "ωB97M-V": 6.18}, {"member": "CdF₂", "note": "[Cd with 1 CH₃] → [vacancy] + CdF(CH₃). By a learned potential, the surface with 1 CH₃ on its Cd atom and 1 F fewer is metastable by about 1.4 eV.", "r²SCAN+rVV10": 3.11, "HSE06-D3(BJ)": 2.66, "rev-vdW-DF2": 2.27, "RPBE": 0.82, "ωB97M-V": 3.03}, {"member": "PbF₂", "note": "[Pb with 1 CH₃] → [vacancy] + PbF(CH₃). With 1 CH₃, 4 of the surface's own F have gone to new sites, and that state's energy includes this, on which the methods can differ much. With a first anionic ligand this site rebuilds locally, which in three cases gained only 0.1 to 0.2 eV in r²SCAN+rVV10. The other methods probably differ mostly over that, and not over the exchange. The vacancy rebuilds likewise. The whole face can rebuild to a lower form. Its own record lists a doubt.", "r²SCAN+rVV10": 2.15, "HSE06-D3(BJ)": 2.04, "rev-vdW-DF2": 1.81, "RPBE": 0.47, "ωB97M-V": 2.11}, {"member": "SrF₂", "note": "[Sr with 1 CH₃] → [vacancy] + SrF(CH₃).", "r²SCAN+rVV10": 6.39, "HSE06-D3(BJ)": 6.27, "rev-vdW-DF2": 5.77, "RPBE": 4.49, "ωB97M-V": 6.46}], "agreement": {"margin": 0.03, "all methods but RPBE": {"on_each_member's_sign": {"agree": 5, "disagree": 0}, "on_each_pair's_order": {"agree": 10, "disagree": 0}}, "all methods": {"on_each_member's_sign": {"agree": 5, "disagree": 0}, "on_each_pair's_order": {"agree": 10, "disagree": 0}}, "HSE06-D3(BJ) against r²SCAN+rVV10": {"on_each_member's_sign": {"agree": 5, "disagree": 0}, "on_each_pair's_order": {"agree": 10, "disagree": 0}, "mean_difference": -0.17, "mean_absolute_difference_as_percent_of_the_mean_size": 3.6, "mean_absolute_difference_in_changes_between_members_as_percent_of_their_mean_size": 6.7}, "rev-vdW-DF2 against r²SCAN+rVV10": {"on_each_member's_sign": {"agree": 5, "disagree": 0}, "on_each_pair's_order": {"agree": 10, "disagree": 0}, "mean_difference": -0.592, "mean_absolute_difference_as_percent_of_the_mean_size": 12.6, "mean_absolute_difference_in_changes_between_members_as_percent_of_their_mean_size": 9.9}, "ωB97M-V against r²SCAN+rVV10": {"on_each_member's_sign": {"agree": 5, "disagree": 0}, "on_each_pair's_order": {"agree": 10, "disagree": 0}, "mean_difference": 0.05, "mean_absolute_difference_as_percent_of_the_mean_size": 2.1, "mean_absolute_difference_in_changes_between_members_as_percent_of_their_mean_size": 6.5}, "RPBE against r²SCAN+rVV10": {"on_each_member's_sign": {"agree": 5, "disagree": 0}, "on_each_pair's_order": {"agree": 10, "disagree": 0}, "mean_difference": -1.93, "mean_absolute_difference_as_percent_of_the_mean_size": 41.1, "mean_absolute_difference_in_changes_between_members_as_percent_of_their_mean_size": 11.5}}}, {"quantity": "the energy of the whole removal from this site, in eV", "methods_and_checks": ["A model of a step in thermal atomic layer etching. Materials and reagents are varied systematically, so this pair needn't be a known or workable etch. Each value is the energy of its equation's right side less the left, so a large positive one is a very unfavourable step. What isn't in square brackets is a gas. Each gas is the one written molecule, though some would condense or form dimers, as those of Al and Ga do strongly. Plane-wave PAW DFT, with no zero-point terms. Learned potentials proposed the structures, r²SCAN+rVV10 converged them, and any other method is a single point on those. RPBE has no dispersion term, so can put a state that dispersion binds, as it does a large adsorbed molecule, far too high. This sort missed our check against the temperatures at which chlorosilanes and TiCl₄ begin to etch fluoride powders, which tests only an order. Over 17 cases, the energy of an atom's whole removal from one flat face in r²SCAN+rVV10 put 28 of 38 like pairs (74%) in the measured order, where the mark was 75% and chance gives 50%. Those cases rest on seven slabs, and no other ligand or sort of surface was tested. With two or more ligands on the atom, one search alone can miss a far lower form. "], "members": [{"member": "BaF₂", "note": "[surface] + CH₄ → [vacancy] + BaF(CH₃) + HF.", "r²SCAN+rVV10": 8.9, "HSE06-D3(BJ)": 8.66, "rev-vdW-DF2": 8.34, "RPBE": 7.09, "ωB97M-V": 9.06}, {"member": "CaF₂", "note": "[surface] + CH₄ → [vacancy] + CaF(CH₃) + HF.", "r²SCAN+rVV10": 9.33, "HSE06-D3(BJ)": 9.09, "rev-vdW-DF2": 8.62, "RPBE": 7.4, "ωB97M-V": 9.32}, {"member": "CdF₂", "note": "[surface] + CH₄ → [vacancy] + CdF(CH₃) + HF.", "r²SCAN+rVV10": 5.25, "HSE06-D3(BJ)": 4.57, "rev-vdW-DF2": 4.17, "RPBE": 2.86, "ωB97M-V": 5.15}, {"member": "PbF₂", "note": "[surface] + CH₄ → [vacancy] + PbF(CH₃) + HF. With a first anionic ligand this site rebuilds locally, which in three cases gained only 0.1 to 0.2 eV in r²SCAN+rVV10. The other methods probably differ mostly over that, and not over the exchange. The vacancy rebuilds likewise. The whole face can rebuild to a lower form. Its own record lists a doubt.", "r²SCAN+rVV10": 4.45, "HSE06-D3(BJ)": 4.65, "rev-vdW-DF2": 4.89, "RPBE": 4.52, "ωB97M-V": 4.39}, {"member": "SrF₂", "note": "[surface] + CH₄ → [vacancy] + SrF(CH₃) + HF.", "r²SCAN+rVV10": 9.6, "HSE06-D3(BJ)": 9.32, "rev-vdW-DF2": 8.92, "RPBE": 7.71, "ωB97M-V": 9.59}], "agreement": {"margin": 0.03, "all methods but RPBE": {"on_each_member's_sign": {"agree": 5, "disagree": 0}, "on_each_pair's_order": {"agree": 9, "disagree": 1}}, "all methods": {"on_each_member's_sign": {"agree": 5, "disagree": 0}, "on_each_pair's_order": {"agree": 9, "disagree": 1}}, "HSE06-D3(BJ) against r²SCAN+rVV10": {"on_each_member's_sign": {"agree": 5, "disagree": 0}, "on_each_pair's_order": {"agree": 9, "disagree": 1}, "mean_difference": -0.248, "mean_absolute_difference_as_percent_of_the_mean_size": 4.4, "mean_absolute_difference_in_changes_between_members_as_percent_of_their_mean_size": 12.5}, "rev-vdW-DF2 against r²SCAN+rVV10": {"on_each_member's_sign": {"agree": 5, "disagree": 0}, "on_each_pair's_order": {"agree": 9, "disagree": 1}, "mean_difference": -0.518, "mean_absolute_difference_as_percent_of_the_mean_size": 9.2, "mean_absolute_difference_in_changes_between_members_as_percent_of_their_mean_size": 22.2}, "ωB97M-V against r²SCAN+rVV10": {"on_each_member's_sign": {"agree": 5, "disagree": 0}, "on_each_pair's_order": {"agree": 10, "disagree": 0}, "mean_difference": -0.004, "mean_absolute_difference_as_percent_of_the_mean_size": 0.9, "mean_absolute_difference_in_changes_between_members_as_percent_of_their_mean_size": 4.0}, "RPBE against r²SCAN+rVV10": {"on_each_member's_sign": {"agree": 5, "disagree": 0}, "on_each_pair's_order": {"agree": 9, "disagree": 1}, "mean_difference": -1.59, "mean_absolute_difference_as_percent_of_the_mean_size": 21.6, "mean_absolute_difference_in_changes_between_members_as_percent_of_their_mean_size": 35.0}}}, {"quantity": "the energy of the whole removal from the bulk crystal, in eV", "methods_and_checks": ["A model of a step in thermal atomic layer etching. Materials and reagents are varied systematically, so this pair needn't be a known or workable etch. Each value is the energy of its equation's right side less the left, so a large positive one is a very unfavourable step. What isn't in square brackets is a gas. Each gas is the one written molecule, though some would condense or form dimers, as those of Al and Ga do strongly. Plane-wave PAW DFT, with no zero-point terms. Learned potentials proposed the structures, r²SCAN+rVV10 converged them, and any other method is a single point on those. RPBE has no dispersion term, so can put a state that dispersion binds, as it does a large adsorbed molecule, far too high. This sort missed our check against the temperatures at which chlorosilanes and TiCl₄ begin to etch fluoride powders, which tests only an order. Over 17 cases, the energy of an atom's whole removal from one flat face in r²SCAN+rVV10 put 28 of 38 like pairs (74%) in the measured order, where the mark was 75% and chance gives 50%. Those cases rest on seven slabs, and no other ligand or sort of surface was tested. With two or more ligands on the atom, one search alone can miss a far lower form. "], "members": [{"member": "BaF₂", "note": "[Ba's share of the crystal] + CH₄ → BaF(CH₃) + HF.", "r²SCAN+rVV10": 6.96, "HSE06-D3(BJ)": 6.81, "rev-vdW-DF2": 6.53, "RPBE": 5.58, "ωB97M-V": 7.01}, {"member": "CaF₂", "note": "[Ca's share of the crystal] + CH₄ → CaF(CH₃) + HF.", "r²SCAN+rVV10": 7.4, "HSE06-D3(BJ)": 7.21, "rev-vdW-DF2": 6.82, "RPBE": 5.84, "ωB97M-V": 7.26}, {"member": "CdF₂", "note": "[Cd's share of the crystal] + CH₄ → CdF(CH₃) + HF.", "r²SCAN+rVV10": 3.78, "HSE06-D3(BJ)": 3.3, "rev-vdW-DF2": 2.91, "RPBE": 1.95, "ωB97M-V": 3.64}, {"member": "PbF₂", "note": "[Pb's share of the crystal] + CH₄ → PbF(CH₃) + HF. Its own record lists a doubt.", "r²SCAN+rVV10": 4.18, "HSE06-D3(BJ)": 3.91, "rev-vdW-DF2": 3.86, "RPBE": 2.99, "ωB97M-V": 4.02}, {"member": "SrF₂", "note": "[Sr's share of the crystal] + CH₄ → SrF(CH₃) + HF.", "r²SCAN+rVV10": 7.44, "HSE06-D3(BJ)": 7.25, "rev-vdW-DF2": 6.9, "RPBE": 5.95, "ωB97M-V": 7.35}], "agreement": {"margin": 0.03, "all methods but RPBE": {"on_each_member's_sign": {"agree": 5, "disagree": 0}, "on_each_pair's_order": {"agree": 10, "disagree": 0}}, "all methods": {"on_each_member's_sign": {"agree": 5, "disagree": 0}, "on_each_pair's_order": {"agree": 10, "disagree": 0}}, "HSE06-D3(BJ) against r²SCAN+rVV10": {"on_each_member's_sign": {"agree": 5, "disagree": 0}, "on_each_pair's_order": {"agree": 10, "disagree": 0}, "mean_difference": -0.256, "mean_absolute_difference_as_percent_of_the_mean_size": 4.3, "mean_absolute_difference_in_changes_between_members_as_percent_of_their_mean_size": 7.0}, "rev-vdW-DF2 against r²SCAN+rVV10": {"on_each_member's_sign": {"agree": 5, "disagree": 0}, "on_each_pair's_order": {"agree": 10, "disagree": 0}, "mean_difference": -0.548, "mean_absolute_difference_as_percent_of_the_mean_size": 9.2, "mean_absolute_difference_in_changes_between_members_as_percent_of_their_mean_size": 11.9}, "ωB97M-V against r²SCAN+rVV10": {"on_each_member's_sign": {"agree": 5, "disagree": 0}, "on_each_pair's_order": {"agree": 10, "disagree": 0}, "mean_difference": -0.096, "mean_absolute_difference_as_percent_of_the_mean_size": 1.9, "mean_absolute_difference_in_changes_between_members_as_percent_of_their_mean_size": 4.5}, "RPBE against r²SCAN+rVV10": {"on_each_member's_sign": {"agree": 5, "disagree": 0}, "on_each_pair's_order": {"agree": 10, "disagree": 0}, "mean_difference": -1.49, "mean_absolute_difference_as_percent_of_the_mean_size": 25.0, "mean_absolute_difference_in_changes_between_members_as_percent_of_their_mean_size": 13.9}}}, {"quantity": "the energy to take up the last ligand from another reagent, in eV", "methods_and_checks": ["A model of a step in thermal atomic layer etching. Materials and reagents are varied systematically, so this pair needn't be a known or workable etch. Each value is the energy of its equation's right side less the left, so a large positive one is a very unfavourable step. What isn't in square brackets is a gas. Each gas is the one written molecule, though some would condense or form dimers, as those of Al and Ga do strongly. Plane-wave PAW DFT, with no zero-point terms. Learned potentials proposed the structures, r²SCAN+rVV10 converged them, and any other method is a single point on those. RPBE has no dispersion term, so can put a state that dispersion binds, as it does a large adsorbed molecule, far too high. This sort missed our check against the temperatures at which chlorosilanes and TiCl₄ begin to etch fluoride powders, which tests only an order. Over 17 cases, the energy of an atom's whole removal from one flat face in r²SCAN+rVV10 put 28 of 38 like pairs (74%) in the measured order, where the mark was 75% and chance gives 50%. Those cases rest on seven slabs, and no other ligand or sort of surface was tested. With two or more ligands on the atom, one search alone can miss a far lower form. "], "members": [{"member": "BaF₂", "note": "[surface] + Al(CH₃)₃ → [Ba with 1 CH₃] + AlF(CH₃)₂.", "r²SCAN+rVV10": 1.01, "HSE06-D3(BJ)": 0.99, "rev-vdW-DF2": 1.02, "RPBE": 1.15, "ωB97M-V": 0.99}, {"member": "CaF₂", "note": "[surface] + Al(CH₃)₃ → [Ca with 1 CH₃] + AlF(CH₃)₂.", "r²SCAN+rVV10": 1.04, "HSE06-D3(BJ)": 1.02, "rev-vdW-DF2": 1.04, "RPBE": 1.15, "ωB97M-V": 1.03}, {"member": "CdF₂", "note": "[surface] + Al(CH₃)₃ → [Cd with 1 CH₃] + AlF(CH₃)₂. By a learned potential, the surface with 1 CH₃ on its Cd atom and 1 F fewer is metastable by about 1.4 eV.", "r²SCAN+rVV10": -0.03, "HSE06-D3(BJ)": -0.13, "rev-vdW-DF2": -0.21, "RPBE": -0.02, "ωB97M-V": 0.01}, {"member": "PbF₂", "note": "[surface] + Al(CH₃)₃ → [Pb with 1 CH₃] + AlF(CH₃)₂. With 1 CH₃, 4 of the surface's own F have gone to new sites, and that state's energy includes this, on which the methods can differ much. With a first anionic ligand this site rebuilds locally, which in three cases gained only 0.1 to 0.2 eV in r²SCAN+rVV10. The other methods probably differ mostly over that, and not over the exchange. The vacancy rebuilds likewise. The whole face can rebuild to a lower form. Its own record lists a doubt.", "r²SCAN+rVV10": 0.13, "HSE06-D3(BJ)": 0.58, "rev-vdW-DF2": 0.97, "RPBE": 1.99, "ωB97M-V": 0.17}, {"member": "SrF₂", "note": "[surface] + Al(CH₃)₃ → [Sr with 1 CH₃] + AlF(CH₃)₂.", "r²SCAN+rVV10": 1.04, "HSE06-D3(BJ)": 1.02, "rev-vdW-DF2": 1.05, "RPBE": 1.16, "ωB97M-V": 1.02}], "agreement": {"margin": 0.03, "all methods but RPBE": {"on_each_member's_sign": {"agree": 4, "disagree": 0, "too_close_to_tell": 1}, "on_each_pair's_order": {"agree": 7, "disagree": 0, "too_close_to_tell": 3}}, "all methods": {"on_each_member's_sign": {"agree": 4, "disagree": 0, "too_close_to_tell": 1}, "on_each_pair's_order": {"agree": 4, "disagree": 3, "too_close_to_tell": 3}}, "HSE06-D3(BJ) against r²SCAN+rVV10": {"on_each_member's_sign": {"agree": 4, "disagree": 0, "too_close_to_tell": 1}, "on_each_pair's_order": {"agree": 7, "disagree": 0, "too_close_to_tell": 3}, "mean_difference": 0.058, "mean_absolute_difference_as_percent_of_the_mean_size": 18.8, "mean_absolute_difference_in_changes_between_members_as_percent_of_their_mean_size": 36.1}, "rev-vdW-DF2 against r²SCAN+rVV10": {"on_each_member's_sign": {"agree": 4, "disagree": 0, "too_close_to_tell": 1}, "on_each_pair's_order": {"agree": 7, "disagree": 0, "too_close_to_tell": 3}, "mean_difference": 0.136, "mean_absolute_difference_as_percent_of_the_mean_size": 32.0, "mean_absolute_difference_in_changes_between_members_as_percent_of_their_mean_size": 67.2}, "ωB97M-V against r²SCAN+rVV10": {"on_each_member's_sign": {"agree": 4, "disagree": 0, "too_close_to_tell": 1}, "on_each_pair's_order": {"agree": 7, "disagree": 0, "too_close_to_tell": 3}, "mean_difference": 0.006, "mean_absolute_difference_as_percent_of_the_mean_size": 4.0, "mean_absolute_difference_in_changes_between_members_as_percent_of_their_mean_size": 5.9}, "RPBE against r²SCAN+rVV10": {"on_each_member's_sign": {"agree": 4, "disagree": 0, "too_close_to_tell": 1}, "on_each_pair's_order": {"agree": 4, "disagree": 3, "too_close_to_tell": 3}, "mean_difference": 0.448, "mean_absolute_difference_as_percent_of_the_mean_size": 68.9, "mean_absolute_difference_in_changes_between_members_as_percent_of_their_mean_size": 122.3}}}, {"quantity": "the energy of the whole removal from this site by that reagent, in eV", "methods_and_checks": ["A model of a step in thermal atomic layer etching. Materials and reagents are varied systematically, so this pair needn't be a known or workable etch. Each value is the energy of its equation's right side less the left, so a large positive one is a very unfavourable step. What isn't in square brackets is a gas. Each gas is the one written molecule, though some would condense or form dimers, as those of Al and Ga do strongly. Plane-wave PAW DFT, with no zero-point terms. Learned potentials proposed the structures, r²SCAN+rVV10 converged them, and any other method is a single point on those. RPBE has no dispersion term, so can put a state that dispersion binds, as it does a large adsorbed molecule, far too high. This sort missed our check against the temperatures at which chlorosilanes and TiCl₄ begin to etch fluoride powders, which tests only an order. Over 17 cases, the energy of an atom's whole removal from one flat face in r²SCAN+rVV10 put 28 of 38 like pairs (74%) in the measured order, where the mark was 75% and chance gives 50%. Those cases rest on seven slabs, and no other ligand or sort of surface was tested. With two or more ligands on the atom, one search alone can miss a far lower form. "], "members": [{"member": "BaF₂", "note": "[surface] + Al(CH₃)₃ → [vacancy] + BaF(CH₃) + AlF(CH₃)₂.", "r²SCAN+rVV10": 6.73, "HSE06-D3(BJ)": 6.62, "rev-vdW-DF2": 6.24, "RPBE": 5.03, "ωB97M-V": 6.94}, {"member": "CaF₂", "note": "[surface] + Al(CH₃)₃ → [vacancy] + CaF(CH₃) + AlF(CH₃)₂.", "r²SCAN+rVV10": 7.16, "HSE06-D3(BJ)": 7.05, "rev-vdW-DF2": 6.51, "RPBE": 5.34, "ωB97M-V": 7.2}, {"member": "CdF₂", "note": "[surface] + Al(CH₃)₃ → [vacancy] + CdF(CH₃) + AlF(CH₃)₂.", "r²SCAN+rVV10": 3.08, "HSE06-D3(BJ)": 2.53, "rev-vdW-DF2": 2.06, "RPBE": 0.8, "ωB97M-V": 3.04}, {"member": "PbF₂", "note": "[surface] + Al(CH₃)₃ → [vacancy] + PbF(CH₃) + AlF(CH₃)₂. With a first anionic ligand this site rebuilds locally, which in three cases gained only 0.1 to 0.2 eV in r²SCAN+rVV10. The other methods probably differ mostly over that, and not over the exchange. The vacancy rebuilds likewise. The whole face can rebuild to a lower form. Its own record lists a doubt.", "r²SCAN+rVV10": 2.28, "HSE06-D3(BJ)": 2.61, "rev-vdW-DF2": 2.79, "RPBE": 2.46, "ωB97M-V": 2.28}, {"member": "SrF₂", "note": "[surface] + Al(CH₃)₃ → [vacancy] + SrF(CH₃) + AlF(CH₃)₂.", "r²SCAN+rVV10": 7.43, "HSE06-D3(BJ)": 7.28, "rev-vdW-DF2": 6.82, "RPBE": 5.65, "ωB97M-V": 7.48}], "agreement": {"margin": 0.03, "all methods but RPBE": {"on_each_member's_sign": {"agree": 5, "disagree": 0}, "on_each_pair's_order": {"agree": 9, "disagree": 1}}, "all methods": {"on_each_member's_sign": {"agree": 5, "disagree": 0}, "on_each_pair's_order": {"agree": 9, "disagree": 1}}, "HSE06-D3(BJ) against r²SCAN+rVV10": {"on_each_member's_sign": {"agree": 5, "disagree": 0}, "on_each_pair's_order": {"agree": 9, "disagree": 1}, "mean_difference": -0.118, "mean_absolute_difference_as_percent_of_the_mean_size": 4.7, "mean_absolute_difference_in_changes_between_members_as_percent_of_their_mean_size": 12.5}, "rev-vdW-DF2 against r²SCAN+rVV10": {"on_each_member's_sign": {"agree": 5, "disagree": 0}, "on_each_pair's_order": {"agree": 9, "disagree": 1}, "mean_difference": -0.452, "mean_absolute_difference_as_percent_of_the_mean_size": 12.3, "mean_absolute_difference_in_changes_between_members_as_percent_of_their_mean_size": 22.4}, "ωB97M-V against r²SCAN+rVV10": {"on_each_member's_sign": {"agree": 5, "disagree": 0}, "on_each_pair's_order": {"agree": 10, "disagree": 0}, "mean_difference": 0.052, "mean_absolute_difference_as_percent_of_the_mean_size": 1.3, "mean_absolute_difference_in_changes_between_members_as_percent_of_their_mean_size": 3.8}, "RPBE against r²SCAN+rVV10": {"on_each_member's_sign": {"agree": 5, "disagree": 0}, "on_each_pair's_order": {"agree": 9, "disagree": 1}, "mean_difference": -1.48, "mean_absolute_difference_as_percent_of_the_mean_size": 29.1, "mean_absolute_difference_in_changes_between_members_as_percent_of_their_mean_size": 35.0}}}]}